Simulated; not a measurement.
{"formula": "YO(NO3)", "space_group": "Pcca", "property": "electronic permittivity and Born charges", "method": {"name": "HSE06 perturbation theory, with the ions held, on the structure from r²SCAN+rVV10", "program": "dft", "known_error": "In our tests of HSE06 on 19 crystals without moments, the electronic permittivity was typically 2% from the measured one, and at worst 35% too low."}, "notes": ["The indices and the reflectance, at normal incidence, hold well below the gap and above the vibrations, and the polarisability is by Clausius and Mossotti's relation. A single permittivity is a mean over directions, and the single index and the reflectance follow from the mean electronic permittivity. The principal indices are listed lowest first, and the birefringence is their spread.", "Tensors have x along a and y in the plane of a and b, and a Born tensor is that of the atom at its site's listed position, with a row for each direction of the field. An element's sites are numbered in the structure's order.", "The structure's stability wasn't tested in HSE06.", "The remaining notes are on the crystal's structure and ground state.", "The gap in r²SCAN+rVV10 is typically 20 to 30% too narrow, by our tests."], "caution": "The crystal's structure or ground state is in some doubt; see the notes after the results.", "structure": {"cell": {"a": 5.449, "b": 9.186, "c": 5.45}, "sites": [["Y", "4c", 0, 0.1228, 0.25], ["N", "4c", 0, 0.6435, 0.25], ["O", "4c", 0, 0.5136, 0.25], ["O", "4d", 0.25, 0, 0.0105], ["O", "8f", 0.1404, 0.2823, 0.8926]], "relaxed_in": "r²SCAN+rVV10", "starting_structure": "a calculated one from the Alexandria database"}, "values": {"electronic_permittivity": 3.17, "refractive_index": 1.78, "principal_refractive_indices": [1.759, 1.762, 1.817], "birefringence": 0.058, "reflectance_below_the_gap": 0.079, "electronic_polarisability_Å3_per_formula_unit": 6.83, "electronic_permittivity_tensor": [[3.09, 0, 0], [0, 3.3, 0], [0, 0, 3.11]], "born_charges_e": [{"site": "Y", "mean": 3.82, "tensor": [[4.0, 0, 0.16], [0, 3.46, 0], [-0.33, 0, 4.01]]}, {"site": "N", "mean": 2.21, "tensor": [[1.66, 0, 1.36], [0, 3.26, 0], [1.38, 0, 1.71]]}, {"site": "O1", "mean": -0.89, "tensor": [[-0.36, 0, -0.21], [0, -1.94, 0], [-0.19, 0, -0.37]]}, {"site": "O2", "mean": -2.38, "tensor": [[-2.63, 0.17, 0], [0.1, -1.88, 0], [0, 0, -2.63]]}, {"site": "O3", "mean": -1.38, "tensor": [[-1.34, 0.59, -0.49], [0.59, -1.45, 0.6], [-0.49, 0.6, -1.36]]}]}, "ground_state": {"method": "r²SCAN+rVV10", "program": "dft", "energy_above_hull_meV_per_atom": 0, "magnetic_order": "none"}, "notes_on_the_results": {"notes": ["Light that passes straight through the layers has indices of 1.759 and 1.762, which differ by 0.003.", "The remaining notes are on the crystal's structure and ground state.", "The crystal's relaxation moved far from the starting structure.", "Only estimates put some other structures of this formula higher, so one may still be lower. They rest partly on a stored DFT result in the DFT code's r²SCAN, shifted by a fit to the scale of the DFT code's r²SCAN+rVV10, and partly on a structure that a learned potential relaxed, and DFT didn't."]}, "run_times": {"this_property": ["HSE06 single point (24 atoms, 8 k-points): 11 s on 16 vCPUs (AMD EPYC).", "HSE06 DFPT permittivity and Born charges with their ground state (24 atoms, 8 k-points, further k-points of its own for the field's response): 46 s on 16 vCPUs (AMD EPYC).", "Together these used 15 vCPU-minutes."]}}